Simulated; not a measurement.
{"reaction": "SF3 → SF2 + F", "what": "Loss of F from sulfur trifluoride as a radical, in the gas", "about": "Each species is calculated as one uncharged molecule in vacuum, in its lowest form found, whatever its form in a real solid, liquid or vapour. Molecules are chosen to fill series, and some have never been made.", "series": ["Loss of F from MF3 as a radical, in the gas", "Loss of F from SFₙ as a radical, in the gas"], "method": {"program": "The DFT code, in Gaussian basis sets, with all electrons and scalar relativity (X2C).", "structures": "Shapes, conformers and spins were searched with the learned potential OrbMol-v2. The lowest few of each spin were then relaxed in PBE0-D3(BJ), which also gave the harmonic vibrations. That used x2c-TZVPPall on C and H, and the energies' basis on other atoms.", "energies": "Single points on those structures, each with a search for lower electronic states, in x2c-TZVPPall (quadruple zeta from K on) with added diffuse functions, and with no counterpoise correction. Open shells are unrestricted, and so is a singlet where that lowers it. Each species has the spin that is lowest in ωB97M-V, which is the main method. ωB97M(2) is a double hybrid.", "CCSD(T)": "On restricted Hartree–Fock orbitals, in x2c-TZVPPall, plus MP2's change on going to x2c-QZVPPall with added diffuse functions. Hf to Hg instead have cc-pwCVTZ-PP and cc-pwCVQZ-PP, with core potentials. The valence is correlated, with any shells just under it, and the rest is frozen. It isn't extrapolated to a complete basis.", "thermal_terms": "An ideal gas at 1 bar, of rigid rotors with PBE0-D3(BJ)'s unscaled harmonic vibrations. The entropy of modes under about 100 cm⁻¹ is damped by Grimme's formula. Only one conformer counts, so entropies and free energies of floppy molecules are rough. All the methods share these terms, and the spin–orbit shift.", "charges_and_bond_orders": "Intrinsic charges and spin populations come from the DFT code's own form of intrinsic atomic orbitals, and bond orders are Wiberg–Mayer indices in similar orbitals.", "spin_orbit_coupling": "Only degenerate radicals' first-order lowering is counted, from their PBE0 orbitals, or for a free atom from the DFT code's built-in PBE atom."}, "check_against_measurements": "This reaction counts as unchecked, as the check had too few cases like it. On 36 measured main-group bond enthalpies (nearly all to H, halogens or alkyls, and none of them to Ga or In), ωB97M-V is off by a mean of 10 kJ/mol (3.1%), and passes the marks that were set beforehand.", "check_of_the_search": "Of 139 random reactions that were searched again, with 2.5 times the effort and other random starts, 0 of 263 species and 2 of 32 saddles came out over 4 kJ/mol lower. The largest fall in a barrier was 41 kJ/mol (13%). The reaction enthalpies moved by a mean of 0.1 kJ/mol (0.04%). That leaves out 1 whose repeat hadn't ended.", "products_less_reactants": {"enthalpy_at_298_K_kJ_per_mol": {"ωB97M-V": 239.5, "PBE0-D3(BJ)": 253.6, "r²SCAN-D4": 279.9, "ωB97M(2)": 234.1, "CCSD(T)": 225.5}, "agreement": "The 5 values agree on its sign. They span 54 kJ/mol, or 23% of ωB97M-V's.", "its_parts_kJ_per_mol": {"ωB97M-V electronic energy": 244.1, "spin–orbit shift": -1.7, "PBE0-D3(BJ) zero-point energy": -6.6, "heating to 298 K": 3.6}, "PBE0-D3(BJ)_entropy_at_298_K_J_per_mol_K": 119, "ωB97M-V_Gibbs_energy_at_1_bar_kJ_per_mol": {"298 K": 204, "500 K": 179, "700 K": 155}, "D3(BJ)_dispersion's_part_of_PBE0's_value_kJ_per_mol": 1.5}, "the_broken_bond_in_PBE0-D3(BJ)": {"ligand": "F", "distances_Å": {"S–F": 1.659}, "bond_order": 0.67, "relaxed_force_constant_N_per_m": 313, "ligand's_intrinsic_charge_e": -0.51, "ligand's_Bader_charge_e": -0.64, "electronic_energy_to_part_the_unrelaxed_fragments_kJ_per_mol": 278, "their_relaxation_afterwards_kJ_per_mol": {"the rest": -20, "the ligand": 0}}, "ceilings_on_the_rate": {"method": "A rough ceiling, as no path was searched: the equilibrium constant, times the rate at which the two products would rejoin if every collision of hard spheres 5 Å across did so, and at most kT/h. A barrier to rejoining, a change of spin or the need to line up makes the real rate lower, perhaps by powers of ten. It's the forward rate alone, in the high-pressure limit, so a small molecule at a reactor's pressure can be far slower, and a surface far faster. The rates aren't checked against measurements, and an error of 10 kJ/mol changes one 8-fold at 300 °C. The methods share their entropies, whose error can be tenfold too, and isn't in the spread.", "200 °C": {"log10_of_the_rate_per_s": {"ωB97M-V": -10.2, "PBE0-D3(BJ)": -11.7, "r²SCAN-D4": -14.6, "ωB97M(2)": -9.6, "CCSD(T)": -8.6}, "spread_across_methods_in_powers_of_ten": 6.0, "in_ωB97M-V": {"set_by": "the products' parting", "ΔH_kJ_per_mol": 240, "log10_of_the_prefactor_of_exp(−ΔH/RT)_per_s": 16.3}}, "300 °C": {"log10_of_the_rate_per_s": {"ωB97M-V": -5.6, "PBE0-D3(BJ)": -6.9, "r²SCAN-D4": -9.3, "ωB97M(2)": -5.1, "CCSD(T)": -4.3}, "spread_across_methods_in_powers_of_ten": 5.0, "in_ωB97M-V": {"set_by": "the products' parting", "ΔH_kJ_per_mol": 240, "log10_of_the_prefactor_of_exp(−ΔH/RT)_per_s": 16.3}}, "400 °C": {"log10_of_the_rate_per_s": {"ωB97M-V": -2.4, "PBE0-D3(BJ)": -3.5, "r²SCAN-D4": -5.5, "ωB97M(2)": -2.0, "CCSD(T)": -1.3}, "spread_across_methods_in_powers_of_ten": 4.2, "in_ωB97M-V": {"set_by": "the products' parting", "ΔH_kJ_per_mol": 240, "log10_of_the_prefactor_of_exp(−ΔH/RT)_per_s": 16.2}}}, "species": [{"species": "SF3", "name": "sulfur trifluoride", "formula": "F3S", "spin": "doublet", "⟨S²⟩_in_ωB97M-V": 0.753, "starts_relaxed": {"by the learned potential": 16, "by DFT, until clearly higher": 3}, "in_PBE0-D3(BJ)": {"bonds_to_the_centre": [{"ligand": "F", "count": 2, "distances_Å": {"S–F": 1.659}, "bond_order": 0.67, "relaxed_force_constant_N_per_m": 313, "ligand's_intrinsic_charge_e": -0.51}, {"ligand": "F", "count": 1, "distances_Å": {"S–F": 1.569}, "bond_order": 0.81, "relaxed_force_constant_N_per_m": 493, "ligand's_intrinsic_charge_e": -0.41}], "angles_degrees": {"F–S–F": [88, 164]}, "centre's_charge_e": {"intrinsic": 1.42, "Bader": 1.95}, "centre's_intrinsic_spin_population": 0.73, "dipole_moment_D": 0.64, "highest_filled_level_eV": -8.55, "orbital_gap_eV": 4.06, "zero_point_energy_kJ_per_mol": 18.8, "entropy_at_298_K_J_per_mol_K": 297, "strongest_harmonic_infrared_bands_[cm⁻¹,km/mol]": [[137, 6], [367, 12], [582, 10], [721, 553], [866, 108]], "atoms_Å": "S 0.000 0.000 0.000; F 1.385 -0.880 -0.242; F -0.356 -0.251 -1.507; F -1.155 1.191 0.013"}}, {"species": "SF2", "name": "sulfur difluoride", "formula": "F2S", "spin": "singlet", "starts_relaxed": {"by the learned potential": 8, "by DFT, until clearly higher": 3}, "in_PBE0-D3(BJ)": {"bonds_to_the_centre": [{"ligand": "F", "count": 2, "distances_Å": {"S–F": 1.592}, "bond_order": 0.81, "relaxed_force_constant_N_per_m": 493, "ligand's_intrinsic_charge_e": -0.43}], "angles_degrees": {"F–S–F": [99]}, "centre's_charge_e": {"intrinsic": 0.86, "Bader": 1.32}, "dipole_moment_D": 0.98, "highest_filled_level_eV": -7.26, "orbital_gap_eV": 5.42, "zero_point_energy_kJ_per_mol": 12.2, "entropy_at_298_K_J_per_mol_K": 258, "strongest_harmonic_infrared_bands_[cm⁻¹,km/mol]": [[354, 4], [828, 149], [857, 80]], "atoms_Å": "S 0.000 0.000 0.000; F -1.575 -0.025 -0.231; F 0.363 -1.386 -0.693"}}, {"species": "F", "name": "fluorine atom", "formula": "F", "smiles": "[F]", "spin": "doublet", "⟨S²⟩_in_ωB97M-V": 0.752}], "run_times": ["search over shapes, conformers and spins, with the learned potential OrbMol-v2, 2 runs (3 to 4 atoms): 12 to 14 s each on 4 vCPUs (AMD EPYC).", "PBE0-D3(BJ) relaxations and vibrations, in the DFT code, 3 runs (1 to 4 atoms): 4 to 50 s each on 4 vCPUs (AMD EPYC).", "single points in four functionals, with PBE0's charges and bond orders, in the DFT code, 3 runs (1 to 4 atoms): 3 to 20 s each on 4 vCPUs (AMD EPYC).", "CCSD(T) in a triple-zeta basis, and MP2 in a quadruple-zeta one, in the DFT code, 3 runs (1 to 4 atoms): 4 to 40 s each on 4 vCPUs (AMD EPYC).", "PBE0-D3(BJ) single points of the two unrelaxed fragments, in the DFT code (3 atoms): 8 s on 4 vCPUs (AMD EPYC)."]}